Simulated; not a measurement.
{"formula": "La6Zr8F47", "space_group": "C2", "property": "orbital make-up of the electronic states", "method": {"name": "r²SCAN, with Löwdin's projections of the states", "program": "our DFT code", "known_error": "In our tests on 61 crystals, our DFT code and VASP agreed within 0.05 eV on a centre and 1 point on a share nine times in ten, but another choice of orbitals often changes a share by 10 to 60% of itself, and typically moves a centre by 0.1 eV, or by 0.3 for an early metal's d and 0.7 for a metal's p."}, "notes": ["Our DFT code projects the states on free atoms' orbitals, made orthogonal by Löwdin's method, and our own script averages over energy, so counts and shares are approximate.", "A shell's centre is the mean energy of the middle 80% of its filled states, over all its element's atoms, and its marks are the means around their 10% and 90% points. Its count includes its share of the bonds, so a formally empty shell has one too.", "What a shell has below the lowest energy that is counted, as in the 2s bands of N, O and F, is left out, so its count can be short.", "Energies are from the Fermi level, and states are counted down to −12 eV. A shell may have gaps between its marks, so its centre is a mean and needn't be a level. Weight in a distant band can pull a mark far out, and the centre too.", "Densities of states are of both spins, and are converged to about 5%, except beside narrow peaks and in dips. Those at the Fermi level are averaged over about 0.1 eV, so beside a steep edge they take in its tail.", "The rest of the states lies in shells that aren't named, such as most elements' outer s, or in no orbital, as between the atoms. Most metals' empty p shells aren't projected on, so their neighbours' counts and shares take in part of that weight.", "The d shell of La is wide enough to take in part of the neighbours' states, so its weight in the filled states and at the Fermi level can be too high.", "The f shell of La is empty in the free atom, so its count is mixed in from other states, and its weight in the filled states and at the Fermi level depends much on the projection.", "The remaining notes are on the crystal's structure and ground state.", "Without a U, r²SCAN can turn an insulating oxide or halide with moments into a metal.", "r²SCAN can give a metal moments that are too large, or that the real one lacks, and can choose the wrong order."], "caution": "The crystal's structure or ground state is in some doubt; see the notes after the results.", "structure": {"cell": {"a": 17.54, "b": 12.499, "c": 12.111, "beta": 133.8}, "sites": [["La", "2a", 0, 0, 0], ["La", "2b", 0, 0.7314, 0.5], ["La", "4c", 0.131, 0.3628, 0.8802], ["La", "4c", 0.2531, 0.0995, 0.6295], ["Zr", "4c", 0.0737, 0.6934, 0.9149], ["Zr", "4c", 0.0706, 0.0351, 0.7427], ["Zr", "4c", 0.1736, 0.2969, 0.2584], ["Zr", "4c", 0.1743, 0.4359, 0.5841], ["F", "2a", 0, 0.6764, 0], ["F", "4c", 0.0258, 0.3296, 0.1641], ["F", "4c", 0.0236, 0.401, 0.39], ["F", "4c", 0.0321, 0.8894, 0.6475], ["F", "4c", 0.0424, 0.8518, 0.9177], ["F", "4c", 0.0812, 0.681, 0.75], ["F", "4c", 0.0856, 0.0624, 0.9209], ["F", "4c", 0.0623, 0.1964, 0.7303], ["F", "4c", 0.0781, 0.5295, 0.901], ["F", "4c", 0.0864, 0.0386, 0.3822], ["F", "4c", 0.0883, 0.6649, 0.2784], ["F", "4c", 0.1185, 0.5886, 0.549], ["F", "4c", 0.1037, 0.1546, 0.1543], ["F", "4c", 0.1176, 0.0634, 0.6323], ["F", "4c", 0.1649, 0.9463, 0.2464], ["F", "4c", 0.1667, 0.809, 0.5958], ["F", "4c", 0.1831, 0.4409, 0.761], ["F", "4c", 0.1877, 0.2807, 0.1053], ["F", "4c", 0.167, 0.4528, 0.1963], ["F", "4c", 0.2002, 0.2733, 0.6296], ["F", "4c", 0.2138, 0.2082, 0.4315], ["F", "4c", 0.2015, 0.423, 0.4343], ["F", "4c", 0.2243, 0.7505, 0.0373], ["F", "4c", 0.2134, 0.9707, 0.9119]], "relaxed_in": "r²SCAN", "starting_structure": "a calculated one from the Materials Project"}, "values": {"filled_shells": {"La 5d": {"electrons_per_atom": 0.9, "centre_eV": -8.6, "lower_mark_eV": -9.6, "upper_mark_eV": -6.0}, "La 4f": {"electrons_per_atom": 0.2, "centre_eV": -7.68, "lower_mark_eV": -9.1, "upper_mark_eV": -3.0}, "Zr 4d": {"electrons_per_atom": 1.6, "centre_eV": -8.32, "lower_mark_eV": -9.6, "upper_mark_eV": -1.7}, "F 2p": {"electrons_per_atom": 5.5, "centre_eV": -7.88, "lower_mark_eV": -9.3, "upper_mark_eV": -6.8}}, "states_at_the_fermi_level_per_eV_per_atom": 0.18, "mean_states_per_eV_per_atom_in_ranges_from_the_fermi_level": {"−1.5 to 0 eV": 0.033, "−0.3 to 0 eV": 0.055, "0 to 0.3 eV": 0.055, "0 to 1.5 eV": 1.33}, "shares_at_the_fermi_level_percent": {"Zr 4d": 74, "F 2p": 10, "La 4f": 5, "La 5d": 4, "the rest": 7}, "states_at_the_fermi_level_per_eV_per_atom_of_its_element": {"La 5d": 0.081, "La 4f": 0.098, "Zr 4d": 1.03, "F 2p": 0.025}}, "ground_state": {"method": "r²SCAN", "program": "our DFT code", "energy_above_hull_meV_per_atom": 89, "magnetic_order": "antiferromagnetic", "kind_of_order_is_decided_in_this_method": false}, "notes_on_the_results": {"notes": ["Within 1.5 eV of the Fermi level the density of states, per eV and atom and averaged over about 0.1 eV, is highest (4.10) at +1.00 eV. It stays above half of that from +0.78 to +1.18 eV. Unaveraged, it is under 0.002, as in a gap or a very light band, from about −6.48 to −0.63 eV.", "The remaining notes are on the crystal's structure and ground state.", "The crystal's relaxation moved far from the starting structure.", "The magnetic order is undecided, since the lowest states are too close to rank with confidence.", "The ground state's Fermi level lies less than 0.1 eV above a gap of about 0.6 eV, with 1 electron between them for every 61 atoms, and less than 0.1 eV below a gap of about 0.6 eV, with 1 hole between them for every 61 atoms."]}, "run_times": {"this_property": ["Our DFT code, r²SCAN single point with density of states (61 atoms, 4×4×4 k-mesh, 8×8×8 k-mesh for the density of states, spin-polarised): 2.1 h on 16 vCPUs (Intel Xeon)."]}}